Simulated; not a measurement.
{"what": "the Hf 4f and O 1s XPS lines at a defect", "defect": "a vacancy of O", "place": "2.7 Å into the amorphous HfO₂ from interface 2, the first interface of SiO₂ with HfO₂", "stack": "HfO₂/SiO₂ on Si(001)", "series": ["XPS lines: the O vacancy in a stack of HfO₂/SiO₂ on Si(001), by its depth at interface 2, the first interface of SiO₂ with HfO₂"], "model": "The clean cell has 289 atoms and is 10.9 × 10.9 Å in the plane. It repeats 16 Å of Si, 6 Å of amorphous SiO₂, 10 Å of amorphous HfO₂ and 6 Å of amorphous SiO₂, with no vacuum. The cell is a periodic stack of 16 Å of Si(001), at its own r²SCAN lattice in the plane, and 10 Å of amorphous HfO₂, of about 9.5 g/cm³, with 6 Å of amorphous SiO₂ between them on each side. The channel's two faces have 24 Si–O and 4 Si–H bonds, and 2 Si–Si between their own atoms. The film has just enough oxygen to close every shell. The learned potentials NEP89 and PET-MAD melted the film and cooled it over about 160 ps, with restraints that kept the faces' chosen bonds, the layers and a small dipole, and kept it from crystallising. It was chosen from several such quenches for a clean gap and a weak field in the channel, in r²SCAN. r²SCAN made and undid 24 defects in it, to let it settle, and relaxed its atoms and its period. A real interface has many local structures, and this is only one model.", "method": "XPS binding energies by ΔSCF in VASP 6.6.1, with plane waves to 420 eV and PAW potentials, in the screened hybrid HSE06, the meta-GGA r²SCAN and the GGA PBEsol, each self-consistent. A binding energy is the total energy with one core electron taken from one atom, less the ground state's, with the atoms held. The valence electrons relax about the hole. The hole is spherical and has no spin, and the other core electrons are frozen, so there are no multiplets, spin–orbit splittings, satellites or widths. The structures were relaxed beforehand in our DFT code's HSE06. The runs have the one k-point (¼, ¼, ¼). The electron leaves the cell, and the hole's periodic images are removed by this study's own solution of Komsa and Pasquarello's model, with the layers' calculated optical permittivities. That leaves a lone hole at its nearest interface, with the thick layer on each side going on for ever, and with any layer of under 8.5 Å between them as it is. No layer has free carriers. The defect has the lowest form that a search found near its site, from starts that were built by rule or proposed by learned potentials. It's named as it was built, and its bonds show what it became. Only a few of the added and near atoms have a hole. Most near ones were picked for a bond to an added atom or for the largest change of their potential in our DFT code, so they aren't typical. Each charge has the spin that a search for lower electronic states found in our DFT code, and keeps it with the hole. Of the charges that stayed at the defect, those given are up to three that HSE06 has lowest as the Fermi level crosses the gap of Si, with the one at its top, and the neutral one of a bare O vacancy. None under −4 was tried, and those over +4 only for some impurities and added protons. The defect's own images are removed by that model too, with static permittivities, and its cell is lined up with the clean stack at the far atoms. The PAW files are H, Hf_sv_GW, O and Si_GW. VASP's warning from BRMIX comes once, as a charged cell's run starts from neutral atoms' densities, and is harmless there. Where mixing didn't settle, a run went on by direct minimisation, and any error from FEXCP is that first try's.", "known_errors": "Against measurements, this study's HSE06 values (r²SCAN's at metals) were off on average by 0.32 eV (28.4%) in 55 shifts of atoms at interfaces or defects (with the right sign in 50 of the 51 of 0.3 eV or more), 0.33 eV (12.1%) in 16 shifts between layers (with the right sign in 16 of the 16 of 0.3 eV or more) and 0.42 eV (42% of a typical shift of 1 eV) in 38 lines counted from another element's or from a metal's Fermi level. Our marks are 25% with nine right signs in ten for each of the first two groups, and 0.5 eV for the third. By those, the first misses. Without GeO₂'s values, whose miss led us to change Ge's PAW file, the first group was 0.29 eV (26.6%) off, and the first misses. 49 more measured values have no calculated one. A measured peak's assignment to a bonding is itself often inferred, and some were measured on another shell, as Ga's and Ge's 3d. Of the shifts in the first two groups, O's 12 were 0.50 eV (32.1%) off. As a test of the frozen core, HSE06's shifts between gas molecules were set against all-electron ΔSCF in PySCF: Hf 4f was, on average over 3 shifts, 0.29 eV (21%) too large; O 1s was, on average over 15 shifts, 0.02 eV (1%) off. In r²SCAN, a cell of twice the area moved six shifts in three clean stacks by up to 0.04 eV (4% of a shift of 1 eV), and a 4 × 4 mesh of k-points by up to 0.01. A shift between two layers includes this model's interface dipole. Its error can only be judged from the band offsets, which have the functional's own error too. In our DFT code's HSE06 its barrier for holes from Si into amorphous SiO₂, as a mean over its interfaces, is 0.61 eV (14%) under the median of 4 laboratories' measurements. In our DFT code's HSE06 its barrier for holes from amorphous HfO₂ into amorphous SiO₂, as a mean over its interfaces, is 0.54 eV (53%) under the median of 2 laboratories' measurements. Over this study's defects the size checks average 0.02, 0.03 and 0.07 eV at charges 0, ±1 and ±2 (about 9, 3 and 6% of the initial-state changes), though far-reaching forms have none. At ±3 and ±4, where few have one, the correction for the defect's images averages 0.4 eV (25%). No higher charge has one, so those are the least sure. ", "notes": ["An unpaired electron splits the lines of the atoms that it lies on, and the values are of the mean.", "A hole and its periodic images can pull an empty level under the filled ones, and the lowest state then has electrons in that level, which sudden photoemission need not put there. Where that happened or was likely, or the run didn't settle, the value is instead that of the state which direct minimisation reaches from the ground state's orbitals, with no empty bands, of which VASP warns. That is so in HSE06, r²SCAN and PBEsol for Hf283 in the clean stack, Hf176 in the clean stack, Hf136 in the clean stack, Hf216 in the clean stack and Hf216 in charge 0, and in PBEsol for O212 in the clean stack, O142 in the clean stack, O234 in the clean stack, O179 in charge 0, O264 in charge 0 and O234 in charge 0, and in r²SCAN and PBEsol for O247 in the clean stack, and in HSE06 and r²SCAN for O234 in charge +2.", "No value is given where the far atoms' levels don't move as a lone hole would move them, so that its images can't be removed. That is so in PBEsol for O179 in the clean stack.", "No value is given where a run didn't converge or gave no result. That is so in HSE06, r²SCAN and PBEsol for Hf216 in charge +2, and in HSE06 for O179 in charge +2, O264 in charge +2, O179 in charge +1, O264 in charge +1 and O234 in charge +1.", "No value is given where the hole pulls an empty level under the filled ones, and draws electrons into it, which sudden photoemission need not do. That is so in r²SCAN for O179 in charge +2 and O264 in charge +2, and in r²SCAN and PBEsol for Hf216 in charge +1, O179 in charge +1, O264 in charge +1 and O234 in charge +1.", "No value is given where the ground state's electrons don't lie as in the state that was relaxed. That is so in PBEsol for O179 in charge +2, O264 in charge +2 and O234 in charge +2.", "No value is given where it wasn't run, as r²SCAN's hole had drawn electrons into an empty level. That is so in HSE06 for Hf216 in charge +1."], "conventions": "A shift is positive where the binding energy is higher, and counts from a layer's mean line in the clean stack: Hf 4f from that of the amorphous HfO₂ and O 1s from that of the amorphous SiO₂ between interfaces 1 and 2. A mean line is that of the layer's regular inner atoms, with their mean initial state and the mean screening of up to three of them. A shift's initial-state part is that of the core's Kohn–Sham level in the ground state, and its final-state part is the rest, which comes from how the hole is screened. Each binding energy is calculated as a difference from the same line in a gas, and put on an absolute scale by the measured O 1s at 539.9 eV in H₂O (as given in Huang, J. Chem. Theory Comput., 20, 7990, 2024). A shift uses no measured value. The valence edge of Si is its bulk's, at the layer's middle in the clean stack, in each functional's own bands, and a crystal's includes spin–orbit coupling. Its distance from this cell's last filled level is our DFT code's, with r²SCAN's for PBEsol. A measurement from the Fermi level is higher by that level's height over the edge. An IAO charge is an atom's charge in our DFT code's intrinsic atomic orbitals, in HSE06, without the hole. Atoms keep their numbers in the clean stack. A depth counts from the plane that divides two layers, which an interface's own atoms can lie on either side of. Interface 1 is the upper (001) face of Si under SiO₂. Interface 2 is the first interface of SiO₂ with HfO₂. Interface 3 is the second interface of SiO₂ with HfO₂. Interface 4 is the lower (001) face of Si under SiO₂. Added atoms follow the last. A change is an atom's binding energy with the defect, less its own in the clean stack. Places in Å count from the defect's centre, with z across the layers. A size check is what a cell of twice the area, relaxed again, would add to a line's initial-state part, going by the potential at that atom in our DFT code's HSE06. The values don't include it.", "mean_lines_of_the_clean_stack": [{"line": "O 1s", "layer": "amorphous SiO₂ between interfaces 1 and 2", "inner_atoms": 14, "of_which_a_hole_counts_in_the_mean": 3, "shift_eV": "the zero", "O 1s binding energy from the valence edge of Si, eV": {"HSE06": 531.96, "r²SCAN": 532.28, "PBEsol": 532.44}, "standard_deviation_of_their_initial_state_shifts_in_PBEsol_eV": 0.16, "slope_of_the_layer's_initial_state_shifts_along_z_in_PBEsol_eV_per_nm": -0.34, "part of the line that is screening by the other layers, in the continuum model, eV": -0.54}, {"line": "Hf 4f", "layer": "amorphous HfO₂", "inner_atoms": 13, "of_which_a_hole_counts_in_the_mean": 3, "shift_eV": "the zero", "Hf 4f binding energy from the valence edge of Si, less that of gaseous HfF₄ from the vacuum, eV": {"HSE06": -8.32, "r²SCAN": -8.02, "PBEsol": -7.92}, "standard_deviation_of_their_initial_state_shifts_in_PBEsol_eV": 0.19, "slope_of_the_layer's_initial_state_shifts_along_z_in_PBEsol_eV_per_nm": 0.02, "part of the line that is screening by the other layers, in the continuum model, eV": 0.01}, {"line": "O 1s", "layer": "amorphous HfO₂", "inner_atoms": 27, "of_which_a_hole_counts_in_the_mean": 3, "shift_eV": {"HSE06": -1.33, "r²SCAN": -1.4, "PBEsol": -1.32}, "O 1s binding energy from the valence edge of Si, eV": {"HSE06": 530.63, "r²SCAN": 530.88, "PBEsol": 531.12}, "standard_deviation_of_their_initial_state_shifts_in_PBEsol_eV": 0.23, "slope_of_the_layer's_initial_state_shifts_along_z_in_PBEsol_eV_per_nm": 0.02, "part of the line that is screening by the other layers, in the continuum model, eV": 0.01}, {"line": "O 1s", "layer": "amorphous SiO₂ between interfaces 3 and 4", "inner_atoms": 16, "of_which_a_hole_counts_in_the_mean": 3, "shift_eV": {"HSE06": 0.06, "r²SCAN": 0.05, "PBEsol": 0.03}, "O 1s binding energy from the valence edge of Si, eV": {"HSE06": 532.02, "r²SCAN": 532.33, "PBEsol": 532.47}, "standard_deviation_of_their_initial_state_shifts_in_PBEsol_eV": 0.33, "slope_of_the_layer's_initial_state_shifts_along_z_in_PBEsol_eV_per_nm": -0.11, "part of the line that is screening by the other layers, in the continuum model, eV": -0.53}], "the_same_atoms_in_the_clean_stack": [{"atom": "Hf216", "place": "1.1 Å into the amorphous HfO₂ from interface 2", "bonds_angstrom": {"O163": 1.974, "O264": 2.007, "O256": 2.037, "O284": 2.084, "O121": 2.156, "O197": 2.318}, "iao_charge": 1.63, "Hf 4f shift, eV": {"HSE06": -0.17, "r²SCAN": -0.17, "PBEsol": -0.12}, "parts_of_PBEsol's_shift_eV": {"initial_state": -0.35, "final_state": 0.23}}, {"atom": "O179", "place": "3.3 Å into the amorphous HfO₂ from interface 2", "bonds_angstrom": {"Hf253": 2.085, "Hf141": 2.102, "Hf285": 2.178}, "bond_angles_degrees": [99, 101, 124], "iao_charge": -0.78, "O 1s shift, eV": {"HSE06": -1.55, "r²SCAN": -1.61}}, {"atom": "O264", "place": "0.1 Å into the amorphous HfO₂ from interface 2", "bonds_angstrom": {"Si135": 1.563, "Hf216": 2.007}, "bond_angles_degrees": [126], "iao_charge": -0.86, "O 1s shift, eV": {"HSE06": -1.58, "r²SCAN": -1.61, "PBEsol": -1.53}, "parts_of_PBEsol's_shift_eV": {"initial_state": -1.09, "final_state": -0.44}}, {"atom": "O234", "place": "3.5 Å into the amorphous HfO₂ from interface 2", "bonds_angstrom": {"Hf245": 2.052, "Hf176": 2.067, "Hf285": 2.141}, "bond_angles_degrees": [101, 101, 140], "iao_charge": -0.75, "O 1s shift, eV": {"HSE06": -1.58, "r²SCAN": -1.64, "PBEsol": -1.55}, "parts_of_PBEsol's_shift_eV": {"initial_state": -0.31, "final_state": -1.24}}], "with_the_defect": [{"charge": "+2", "net_spin_moment_mu_B": 0, "Fermi levels at which our DFT code's HSE06 has it lowest of the charges that stayed at the defect, in eV over the valence edge of Si where that layer comes nearest, in a gap of 1.13 eV": [0.0, 0.68], "place": "2.7 Å into the amorphous HfO₂ from interface 2", "new_bonds_angstrom": {"O179–Hf245": 2.34}, "atoms_with_a_hole": [{"atom": "Hf216", "which": "2.3 Å from the defect's centre", "place": "1.1 Å into the amorphous HfO₂ from interface 2", "bonds_angstrom": {"O163": 1.959, "O256": 2.001, "O264": 2.008, "O121": 2.024, "O197": 2.094}, "iao_charge": 1.64, "size_check_eV": -0.02}, {"atom": "O179", "which": "4.6 Å from the defect's centre", "place": "3.3 Å into the amorphous HfO₂ from interface 2", "bonds_angstrom": {"Hf141": 2.222, "Hf285": 2.234, "Hf253": 2.239, "Hf245": 2.336}, "iao_charge": -0.81, "size_check_eV": 0.0}, {"atom": "O264", "which": "1.9 Å from the defect's centre", "place": "1.0 Å into the amorphous HfO₂ from interface 2", "bonds_angstrom": {"Si135": 1.6, "Hf216": 2.008}, "bond_angles_degrees": [129], "iao_charge": -0.87, "size_check_eV": 0.0}, {"atom": "O234", "which": "2.3 Å from the defect's centre", "place": "3.3 Å into the amorphous HfO₂ from interface 2", "bonds_angstrom": {"Hf176": 2.015, "Hf245": 2.028, "Hf285": 2.252}, "bond_angles_degrees": [91, 131, 137], "iao_charge": -0.77, "O 1s shift, eV": {"HSE06": -0.75, "r²SCAN": -0.87}, "change_eV": {"HSE06": 0.83, "r²SCAN": 0.77}, "size_check_eV": 0.07}], "near_atoms_angstrom": {"O264": [0.87, -0.13, -1.67], "O234": [0.84, -2.03, 0.61], "Hf216": [0.09, 1.71, -1.57], "O212": [0.7, 1.17, 2.01], "Hf176": [1.84, -0.56, 1.54], "O265": [-2.44, -0.59, 0.15], "Hf245": [-1.15, -2.28, 0.27], "O197": [-0.81, 2.82, -0.04], "O200": [2.96, -0.57, -0.4], "Si135": [2.38, -0.57, -1.99], "O218": [-1.64, -2.01, 2.12], "O256": [2.0, 2.29, -1.42], "O163": [-0.99, 1.09, -3.09], "Hf268": [-0.84, 2.61, 2.11], "O183": [-0.22, -3.12, -1.54], "O249": [-2.16, -1.23, -2.66], "O261": [-1.45, -0.01, 3.43], "O179": [-0.5, -4.49, 0.65]}}, {"charge": "+1", "net_spin_moment_mu_B": 1, "hirshfeld_spins_in_dft's_HSE06": {"Hf176": 0.18, "Hf216": 0.26, "Hf245": 0.26}, "Fermi levels at which our DFT code's HSE06 has it lowest of the charges that stayed at the defect, in eV over the valence edge of Si where that layer comes nearest, in a gap of 1.13 eV": [0.69, 0.77], "place": "2.7 Å into the amorphous HfO₂ from interface 2", "atoms_with_a_hole": [{"atom": "Hf216", "which": "2.2 Å from the defect's centre", "place": "1.1 Å into the amorphous HfO₂ from interface 2", "bonds_angstrom": {"O163": 1.971, "O256": 2.009, "O264": 2.015, "O121": 2.076, "O197": 2.179}, "iao_charge": 1.49, "size_check_eV": 0.02}, {"atom": "O179", "which": "4.8 Å from the defect's centre", "place": "3.3 Å into the amorphous HfO₂ from interface 2", "bonds_angstrom": {"Hf253": 2.102, "Hf141": 2.122, "Hf285": 2.172}, "bond_angles_degrees": [98, 103, 122], "iao_charge": -0.78, "size_check_eV": -0.02}, {"atom": "O264", "which": "2.2 Å from the defect's centre", "place": "0.6 Å into the amorphous HfO₂ from interface 2", "bonds_angstrom": {"Si135": 1.58, "Hf216": 2.015}, "bond_angles_degrees": [128], "iao_charge": -0.86, "size_check_eV": 0.03}, {"atom": "O234", "which": "2.4 Å from the defect's centre", "place": "3.3 Å into the amorphous HfO₂ from interface 2", "bonds_angstrom": {"Hf176": 2.029, "Hf245": 2.036, "Hf285": 2.195}, "bond_angles_degrees": [99, 113, 142], "iao_charge": -0.75, "size_check_eV": 0.04}], "near_atoms_angstrom": {"Hf245": [-1.06, -1.83, 0.05], "Hf216": [0.07, 1.55, -1.52], "O264": [0.87, -0.23, -2.02], "Hf176": [1.73, -0.54, 1.48], "O234": [0.85, -2.17, 0.66], "O212": [0.72, 1.24, 2.15], "O265": [-2.63, -0.37, 0.09], "O197": [-0.82, 2.78, 0.05], "O200": [2.87, -0.59, -0.49], "O218": [-1.62, -1.85, 1.93], "O256": [1.98, 2.17, -1.37], "Si135": [2.4, -0.63, -2.12], "O163": [-1.03, 1.09, -3.09], "O183": [-0.22, -3.08, -1.52], "Hf268": [-0.9, 2.6, 2.14], "O249": [-2.14, -1.24, -2.61], "O261": [-1.45, 0.07, 3.36], "O179": [-0.43, -4.71, 0.62]}, "PBEsol's initial-state changes of the near atoms' lines, with no hole, eV": {"Hf245 4f": 0.26, "Hf216 4f": 0.32, "O264 1s": 0.66, "Hf176 4f": 0.09, "O234 1s": 0.36, "O212 1s": 0.3, "O265 1s": 0.33, "O197 1s": 0.35, "O200 1s": 0.18, "O218 1s": 0.23, "O256 1s": 0.21, "Si135 2p": 0.45, "O163 1s": 0.32, "O183 1s": 0.05, "Hf268 4f": 0.15, "O249 1s": 0.14, "O261 1s": 0.16}}, {"charge": "0", "net_spin_moment_mu_B": 0, "Fermi levels at which our DFT code's HSE06 has it lowest of the charges that stayed at the defect, in eV over the valence edge of Si where that layer comes nearest, in a gap of 1.13 eV": [0.77, 1.13], "place": "2.7 Å into the amorphous HfO₂ from interface 2", "atoms_with_a_hole": [{"atom": "Hf216", "which": "2.1 Å from the defect's centre", "place": "1.2 Å into the amorphous HfO₂ from interface 2", "bonds_angstrom": {"O163": 1.98, "O264": 1.994, "O256": 2.028, "O121": 2.159, "O197": 2.295}, "iao_charge": 1.37, "Hf 4f shift, eV": {"HSE06": -0.87, "r²SCAN": -0.83, "PBEsol": -0.66}, "parts_of_PBEsol's_shift_eV": {"initial_state": -0.39, "final_state": -0.27}, "change_eV": {"HSE06": -0.7, "r²SCAN": -0.66, "PBEsol": -0.54}, "parts_of_PBEsol's_change_eV": {"initial_state": -0.04, "final_state": -0.5}, "size_check_eV": -0.01}, {"atom": "O179", "which": "4.8 Å from the defect's centre", "place": "3.3 Å into the amorphous HfO₂ from interface 2", "bonds_angstrom": {"Hf253": 2.094, "Hf141": 2.096, "Hf285": 2.171}, "bond_angles_degrees": [99, 103, 123], "iao_charge": -0.78, "O 1s shift, eV": {"HSE06": -1.58, "r²SCAN": -1.64, "PBEsol": -1.55}, "parts_of_PBEsol's_shift_eV": {"initial_state": -0.19, "final_state": -1.36}, "change_eV": {"HSE06": -0.03, "r²SCAN": -0.03}, "size_check_eV": 0.0}, {"atom": "O264", "which": "2.5 Å from the defect's centre", "place": "0.3 Å into the amorphous HfO₂ from interface 2", "bonds_angstrom": {"Si135": 1.568, "Hf216": 1.994}, "bond_angles_degrees": [127], "iao_charge": -0.84, "O 1s shift, eV": {"HSE06": -1.55, "r²SCAN": -1.57, "PBEsol": -1.46}, "parts_of_PBEsol's_shift_eV": {"initial_state": -0.85, "final_state": -0.61}, "change_eV": {"HSE06": 0.03, "r²SCAN": 0.04, "PBEsol": 0.07}, "parts_of_PBEsol's_change_eV": {"initial_state": 0.24, "final_state": -0.17}, "size_check_eV": -0.01}, {"atom": "O234", "which": "2.5 Å from the defect's centre", "place": "3.4 Å into the amorphous HfO₂ from interface 2", "bonds_angstrom": {"Hf245": 2.026, "Hf176": 2.049, "Hf285": 2.156}, "bond_angles_degrees": [102, 105, 143], "iao_charge": -0.73, "O 1s shift, eV": {"HSE06": -1.59, "r²SCAN": -1.65, "PBEsol": -1.51}, "parts_of_PBEsol's_shift_eV": {"initial_state": -0.2, "final_state": -1.31}, "change_eV": {"HSE06": -0.01, "r²SCAN": 0.0, "PBEsol": 0.03}, "parts_of_PBEsol's_change_eV": {"initial_state": 0.11, "final_state": -0.08}, "size_check_eV": 0.01}], "near_atoms_angstrom": {"Hf245": [-1.02, -1.75, 0.02], "Hf216": [0.1, 1.41, -1.5], "Hf176": [1.62, -0.5, 1.39], "O234": [0.82, -2.25, 0.7], "O264": [0.94, -0.2, -2.33], "O212": [0.73, 1.28, 2.21], "O265": [-2.72, -0.37, 0.1], "O197": [-0.82, 2.79, 0.08], "O200": [2.82, -0.61, -0.57], "O218": [-1.62, -1.79, 1.91], "O256": [1.99, 2.13, -1.36], "Si135": [2.44, -0.65, -2.23], "O183": [-0.21, -3.06, -1.53], "O163": [-1.06, 1.09, -3.07], "Hf268": [-0.92, 2.58, 2.12], "O128": [3.17, 0.96, 1.39], "O249": [-2.15, -1.26, -2.61], "O179": [-0.44, -4.76, 0.61]}, "PBEsol's initial-state changes of the near atoms' lines, with no hole, eV": {"Hf245 4f": -0.08, "Hf216 4f": -0.04, "Hf176 4f": -0.16, "O234 1s": 0.11, "O264 1s": 0.24, "O212 1s": 0.1, "O265 1s": 0.04, "O197 1s": 0.02, "O200 1s": 0.02, "O218 1s": 0.09, "O256 1s": 0.03, "Si135 2p": 0.11, "O183 1s": -0.04, "O163 1s": -0.01, "Hf268 4f": -0.01, "O128 1s": 0.03, "O249 1s": -0.02}}], "agreement_of_the_functionals_on_the_changes": {"margin": 0.1, "all methods": {"on_each_atom's_sign": {"agree": 2, "disagree": 0, "too_close_to_tell": 3}, "on_each_pair's_order": {"agree": 7, "disagree": 0, "too_close_to_tell": 3}}, "r²SCAN against HSE06": {"on_each_atom's_sign": {"agree": 2, "disagree": 0, "too_close_to_tell": 3}, "on_each_pair's_order": {"agree": 7, "disagree": 0, "too_close_to_tell": 3}, "mean_difference": 0.0, "mean_absolute_difference_as_percent_of_the_mean_size": 7.5, "mean_absolute_difference_in_changes_between_atoms_as_percent_of_their_mean_size": 6.7}, "PBEsol against HSE06": {"on_each_atom's_sign": {"agree": 1, "disagree": 0, "too_close_to_tell": 2}, "on_each_pair's_order": {"agree": 2, "disagree": 0, "too_close_to_tell": 1}, "mean_difference": 0.08, "mean_absolute_difference_as_percent_of_the_mean_size": 32.4, "mean_absolute_difference_in_changes_between_atoms_as_percent_of_their_mean_size": 16.4}}, "median minutes for one hole on 32 CPUs, with each functional starting from the last one's orbitals": {"PBEsol": 6.8, "r²SCAN": 11.4, "HSE06": 80.1}, "run_times": ["single points of the ground state in VASP, in PBEsol, then r²SCAN, then HSE06, 4 runs (288 to 289 atoms): 4,822 to 14,010 s each on 32 vCPUs (AMD EPYC).", "single points with a core hole in VASP, in PBEsol, then r²SCAN, then HSE06, 21 runs (288 to 289 atoms): 2,946 to 34,757 s each on 32 vCPUs (AMD EPYC, Intel Xeon).", "single points with a core hole and no empty bands in VASP, from PBEsol's ground state, in PBEsol, then r²SCAN, then HSE06, 6 runs (288 to 289 atoms): 19,270 to 30,746 s each on 32 vCPUs (AMD EPYC, Intel Xeon).", "single points with a core hole and no empty bands in VASP, from PBEsol's ground state, in PBEsol, 6 runs (288 to 289 atoms): 445 to 823 s each on 32 vCPUs (AMD EPYC, Intel Xeon).", "single points with a core hole and no empty bands in VASP, from PBEsol's ground state, in PBEsol, then r²SCAN, 2 runs (288 to 289 atoms): 1,082 to 2,842 s each on 32 vCPUs (AMD EPYC, Intel Xeon).", "single points with a core hole in VASP, in PBEsol, then r²SCAN, 2 runs (288 atoms): 3,106 to 6,735 s each on 32 vCPUs (Intel Xeon)."]}